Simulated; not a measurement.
{"material": "monolayer TiS₃ on Ag(111)", "family": "contacts to monolayer semiconductors", "design": {"channel": "TiS3", "contact": "Ag", "face": null}, "system": "monolayer TiS₃ on Ag(111)", "channel": "TiS₃", "contact": "Ag", "contact_structure": "fcc", "contact_face": "(111)", "method": "One unstrained sheet on a slab of the contact, relaxed in r²SCAN+rVV10 by our DFT code, with 0.1 eV of Gaussian smearing, from a structure that the learned potential PET-MAD had chosen and relaxed. The free sheet's HSE06 band edges, with spin–orbit shifts from r²SCAN in VASP, are placed by the electrostatic potential at the sheet's innermost atoms. The values are the cells' weighted mean.", "check_against_measurements": {"summary": "Against published spectra of 18 monolayers on clean conductors (such as those of Bruix et al.), hole barriers were 0.20 eV off (root mean square, and 0.64 at worst), and the change from one channel to another 0.13 eV off, while three monolayer transistors' electron barriers (Xing et al. and Liu et al.) were 0.16 to 0.63 eV under the calculated ones. The change from one contact to another is much less sure: in those spectra it was 0.23 eV off, no better than predicting no change (0.20), and in devices, mostly of thicker flakes that were calculated as one sheet, it was 0.34 eV off against 0.42, a gain that rests on one laboratory's series, with only 5 of 14 large calculated changes measured at half their size or more. One more measured contact gave no result, as its relaxation didn't settle. A later comparison, with one spectrum each of MoSSe, WSSe, PtTe₂, phosphorene, arsenene and PbI₂ (such as that of Sakano et al.), was worse: their hole barriers were 0.38 eV off (0.73 for phosphorene), and a change of channel 0.41 eV, against 0.73 for predicting none. Beyond those, only the dichalcogenides of Mo and W, PtSe₂, InSe and GaSe were compared. The other properties, the metallic compounds and most of the other contacts weren't.", "properties": {"electron barrier": {"bar": "missed, with an error of 0.23 eV in a change of contact in spectra, against 0.20 for predicting no change, though it met the bar in devices and, over all the spectra, for a change of channel", "least_change_taken_as_resolved": "0.45 eV"}, "hole barrier": {"bar": "missed, with an error of 0.23 eV in a change of contact in spectra, against 0.20 for predicting no change, though it met the bar in devices and, over all the spectra, for a change of channel", "least_change_taken_as_resolved": "0.45 eV"}}, "failed": {"a barrier's change between two contacts, against spectra": "an error in a change of 0.23 eV, against a bar of 0.40 and 0.20 for predicting no change, though it beat that against devices"}}, "limits": "This is an ideal, clean and static contact to an undoped sheet, unlike a metal that is evaporated straight onto one. The free sheet's edges are moved rigidly, which leaves out the contact's screening of the gap and the mixing of their states. Barriers read from transistors can be far lower. Only pure Fe, Co and Ni have spin, and no charge density wave is looked for, though a contact's free top layer can relax into one. The sheet can shift one thin slab's work function by up to about 0.3 eV.", "definitions": "The electron barrier is the sheet's conduction edge less the Fermi level, and the hole barrier the Fermi level less its valence edge. The spacing is between the two facing planes of atoms. The work of separation parts the two without letting either relax.", "free_sheet": {"structure": "ZrSe₃ type", "lattice_A": [3.401, 5.006], "ionisation_energy_eV": 5.817, "electron_affinity_eV": 4.702}, "values": {"electron_barrier_eV": 0.175, "hole_barrier_eV": 0.94, "work_function_of_slab_underside_eV": 4.545, "vacuum_level_change_on_adding_sheet_eV": 0.376, "rigid_work_of_separation_J_per_m2": 0.769, "spacing_between_outer_planes_A": 2.697}, "cells": [{"contact_thickness": "4 planes", "contact_strains": [0.0027, -0.0167], "area_A2": 85.13, "weight": 0.5, "values": {"electron_barrier_eV": 0.177, "hole_barrier_eV": 0.938, "work_function_of_slab_underside_eV": 4.561, "vacuum_level_change_on_adding_sheet_eV": 0.365, "rigid_work_of_separation_J_per_m2": 0.755, "spacing_between_outer_planes_A": 2.704}, "largest_force_eV_per_A": 0.021, "structure_from_learned_potential": {"cell_A": [[0.0, 5.006, 0.0], [-17.005, 0.0, 0.0], [0.0, 0.0, 29.533]], "symbols": ["Ti", "Ti", "S", "S", "S", "S", "S", "S", "Ti", "Ti", "S", "S", "S", "S", "S", "S", "Ti", "Ti", "S", "S", "S", "S", "S", "S", "Ti", "Ti", "S", "S", "S", "S", "S", "S", "Ti", "Ti", "S", "S", "S", "S", "S", "S", "Ag", "Ag", "Ag", "Ag", "Ag", "Ag", "Ag", "Ag", "Ag", "Ag", "Ag", "Ag", "Ag", "Ag", "Ag", "Ag", "Ag", "Ag", "Ag", "Ag", "Ag", "Ag", "Ag", "Ag", "Ag", "Ag", "Ag", "Ag", "Ag", "Ag", "Ag", "Ag", "Ag", "Ag", "Ag", "Ag", "Ag", "Ag", "Ag", "Ag", "Ag", "Ag", "Ag", "Ag", "Ag", "Ag", "Ag", "Ag"], "positions_A": [[-14.171, 3.751, 21.045], [-12.472, 6.286, 18.386], [-14.169, 5.246, 16.879], [-12.475, 4.769, 22.53], [-14.182, 7.294, 16.822], [-12.47, 7.738, 22.532], [-14.171, 6.26, 20.13], [-12.47, 3.761, 19.262], [-10.77, 3.753, 21.046], [-9.07, 6.251, 18.388], [-10.823, 5.238, 16.861], [-9.075, 4.771, 22.532], [-10.719, 7.286, 16.842], [-9.067, 7.739, 22.531], [-10.771, 6.258, 20.131], [-9.069, 3.754, 19.264], [-7.369, 3.756, 21.046], [-5.67, 6.23, 18.387], [-7.405, 5.226, 16.826], [-5.672, 4.771, 22.533], [-7.344, 7.275, 16.876], [-5.669, 7.74, 22.531], [-7.368, 6.255, 20.131], [-5.668, 3.75, 19.262], [-3.968, 3.756, 21.047], [-2.27, 6.251, 18.39], [-3.926, 5.228, 16.824], [-2.269, 4.77, 22.533], [-4.008, 7.275, 16.877], [-2.269, 7.74, 22.532], [-3.97, 6.255, 20.132], [-2.267, 3.754, 19.265], [-0.567, 3.753, 21.047], [1.133, 6.286, 18.387], [-0.51, 5.24, 16.86], [1.132, 4.77, 22.531], [-0.637, 7.285, 16.844], [1.133, 7.738, 22.532], [-0.566, 6.258, 20.132], [1.133, 3.761, 19.262], [-1.408, 2.489, 14.148], [-0.003, -0.025, 14.15], [-4.248, 2.486, 14.15], [-2.842, -0.03, 14.146], [-7.087, 2.486, 14.149], [-5.669, -0.035, 14.136], [-9.926, 2.489, 14.147], [-8.494, -0.029, 14.146], [-12.758, 2.49, 14.137], [-11.331, -0.026, 14.151], [-15.58, 2.49, 14.137], [-14.169, -0.024, 14.152], [0.0, 3.337, 11.788], [-15.588, 0.834, 11.788], [-2.834, 3.337, 11.788], [-1.417, 0.834, 11.788], [-5.668, 3.337, 11.788], [-4.251, 0.834, 11.788], [-8.503, 3.337, 11.788], [-7.086, 0.834, 11.788], [-11.337, 3.337, 11.788], [-9.92, 0.834, 11.788], [-14.171, 3.337, 11.788], [-12.754, 0.834, 11.788], [-15.588, 4.172, 9.402], [-14.171, 1.669, 9.402], [-1.417, 4.172, 9.402], [0.0, 1.669, 9.402], [-4.251, 4.172, 9.402], [-2.834, 1.669, 9.402], [-7.086, 4.172, 9.402], [-5.668, 1.669, 9.402], [-9.92, 4.172, 9.402], [-8.503, 1.669, 9.402], [-12.754, 4.172, 9.402], [-11.337, 1.669, 9.402], [-14.171, 5.006, 7.0], [-12.754, 2.503, 7.0], [0.0, 5.006, 7.0], [-15.588, 2.503, 7.0], [-2.834, 5.006, 7.0], [-1.417, 2.503, 7.0], [-5.668, 5.006, 7.0], [-4.251, 2.503, 7.0], [-8.503, 5.006, 7.0], [-7.086, 2.503, 7.0], [-11.337, 5.006, 7.0], [-9.92, 2.503, 7.0]]}, "structure_after_dft": {"cell_A": [[0.0, 5.006, 0.0], [-17.005, 0.0, 0.0], [0.0, 0.0, 29.533]], "symbols": ["Ti", "Ti", "S", "S", "S", "S", "S", "S", "Ti", "Ti", "S", "S", "S", "S", "S", "S", "Ti", "Ti", "S", "S", "S", "S", "S", "S", "Ti", "Ti", "S", "S", "S", "S", "S", "S", "Ti", "Ti", "S", "S", "S", "S", "S", "S", "Ag", "Ag", "Ag", "Ag", "Ag", "Ag", "Ag", "Ag", "Ag", "Ag", "Ag", "Ag", "Ag", "Ag", "Ag", "Ag", "Ag", "Ag", "Ag", "Ag", "Ag", "Ag", "Ag", "Ag", "Ag", "Ag", "Ag", "Ag", "Ag", "Ag", "Ag", "Ag", "Ag", "Ag", "Ag", "Ag", "Ag", "Ag", "Ag", "Ag", "Ag", "Ag", "Ag", "Ag", "Ag", "Ag", "Ag", "Ag"], "positions_A": [[-14.169, 3.751, 21.012], [-12.47, 6.284, 18.363], [-14.166, 5.248, 16.855], [-12.47, 4.77, 22.51], [-14.172, 7.3, 16.795], [-12.468, 7.739, 22.509], [-14.169, 6.259, 20.119], [-12.469, 3.759, 19.232], [-10.768, 3.752, 21.013], [-9.067, 6.243, 18.365], [-10.827, 5.236, 16.835], [-9.069, 4.771, 22.51], [-10.705, 7.285, 16.816], [-9.066, 7.741, 22.51], [-10.769, 6.257, 20.119], [-9.068, 3.75, 19.233], [-7.367, 3.755, 21.013], [-5.667, 6.217, 18.363], [-7.408, 5.214, 16.802], [-5.667, 4.772, 22.51], [-7.335, 7.264, 16.85], [-5.666, 7.742, 22.51], [-7.366, 6.252, 20.119], [-5.667, 3.744, 19.231], [-3.966, 3.755, 21.013], [-2.267, 6.243, 18.364], [-3.918, 5.214, 16.801], [-2.264, 4.771, 22.51], [-4.005, 7.263, 16.849], [-2.266, 7.741, 22.509], [-3.967, 6.252, 20.119], [-2.266, 3.75, 19.233], [-0.565, 3.752, 21.012], [1.138, 6.285, 18.363], [-0.501, 5.237, 16.834], [1.136, 4.77, 22.51], [-0.634, 7.285, 16.816], [1.135, 7.739, 22.509], [-0.564, 6.257, 20.118], [1.136, 3.759, 19.232], [-1.414, 2.492, 14.127], [-0.002, -0.028, 14.129], [-4.252, 2.495, 14.127], [-2.84, -0.024, 14.121], [-7.086, 2.495, 14.127], [-5.669, -0.023, 14.104], [-9.924, 2.492, 14.127], [-8.498, -0.024, 14.121], [-12.757, 2.487, 14.109], [-11.335, -0.028, 14.129], [-15.585, 2.487, 14.11], [-14.171, -0.03, 14.128], [0.0, 3.337, 11.785], [-15.588, 0.834, 11.785], [-2.834, 3.337, 11.785], [-1.417, 0.834, 11.785], [-5.668, 3.337, 11.785], [-4.251, 0.834, 11.785], [-8.503, 3.337, 11.785], [-7.086, 0.834, 11.785], [-11.337, 3.337, 11.785], [-9.92, 0.834, 11.785], [-14.171, 3.337, 11.785], [-12.754, 0.834, 11.785], [-15.588, 4.172, 9.436], [-14.171, 1.669, 9.436], [-1.417, 4.172, 9.436], [0.0, 1.669, 9.436], [-4.251, 4.172, 9.436], [-2.834, 1.669, 9.436], [-7.086, 4.172, 9.436], [-5.668, 1.669, 9.436], [-9.92, 4.172, 9.436], [-8.503, 1.669, 9.436], [-12.754, 4.172, 9.436], [-11.337, 1.669, 9.436], [-14.171, 5.006, 7.078], [-12.754, 2.503, 7.078], [0.0, 5.006, 7.078], [-15.588, 2.503, 7.078], [-2.834, 5.006, 7.078], [-1.417, 2.503, 7.078], [-5.668, 5.006, 7.078], [-4.251, 2.503, 7.078], [-8.503, 5.006, 7.078], [-7.086, 2.503, 7.078], [-11.337, 5.006, 7.078], [-9.92, 2.503, 7.078]]}}, {"contact_thickness": "5 planes", "contact_strains": [0.0027, -0.0167], "area_A2": 85.13, "weight": 0.5, "values": {"electron_barrier_eV": 0.173, "hole_barrier_eV": 0.942, "work_function_of_slab_underside_eV": 4.529, "vacuum_level_change_on_adding_sheet_eV": 0.388, "rigid_work_of_separation_J_per_m2": 0.783, "spacing_between_outer_planes_A": 2.691}, "largest_force_eV_per_A": 0.016, "structure_from_learned_potential": {"cell_A": [[0.0, 5.006, 0.0], [-17.005, 0.0, 0.0], [0.0, 0.0, 31.94]], "symbols": ["Ti", "Ti", "S", "S", "S", "S", "S", "S", "Ti", "Ti", "S", "S", "S", "S", "S", "S", "Ti", "Ti", "S", "S", "S", "S", "S", "S", "Ti", "Ti", "S", "S", "S", "S", "S", "S", "Ti", "Ti", "S", "S", "S", "S", "S", "S", "Ag", "Ag", "Ag", "Ag", "Ag", "Ag", "Ag", "Ag", "Ag", "Ag", "Ag", "Ag", "Ag", "Ag", "Ag", "Ag", "Ag", "Ag", "Ag", "Ag", "Ag", "Ag", "Ag", "Ag", "Ag", "Ag", "Ag", "Ag", "Ag", "Ag", "Ag", "Ag", "Ag", "Ag", "Ag", "Ag", "Ag", "Ag", "Ag", "Ag", "Ag", "Ag", "Ag", "Ag", "Ag", "Ag", "Ag", "Ag", "Ag", "Ag", "Ag", "Ag", "Ag", "Ag", "Ag", "Ag", "Ag", "Ag", "Ag", "Ag"], "positions_A": [[-14.172, 3.751, 23.452], [-12.472, 6.286, 20.792], [-14.169, 5.246, 19.285], [-12.475, 4.769, 24.937], [-14.182, 7.295, 19.229], [-12.47, 7.738, 24.938], [-14.171, 6.26, 22.537], [-12.47, 3.761, 21.668], [-10.77, 3.753, 23.452], [-9.07, 6.252, 20.794], [-10.822, 5.239, 19.267], [-9.075, 4.771, 24.938], [-10.72, 7.286, 19.249], [-9.068, 7.74, 24.938], [-10.771, 6.258, 22.537], [-9.069, 3.754, 21.67], [-7.369, 3.756, 23.452], [-5.67, 6.231, 20.793], [-7.405, 5.227, 19.233], [-5.672, 4.771, 24.94], [-7.345, 7.275, 19.282], [-5.669, 7.74, 24.937], [-7.368, 6.256, 22.537], [-5.668, 3.751, 21.668], [-3.968, 3.756, 23.453], [-2.27, 6.252, 20.797], [-3.926, 5.228, 19.231], [-2.269, 4.771, 24.939], [-4.008, 7.275, 19.284], [-2.269, 7.74, 24.938], [-3.97, 6.256, 22.538], [-2.267, 3.755, 21.671], [-0.567, 3.753, 23.454], [1.133, 6.286, 20.794], [-0.51, 5.24, 19.266], [1.132, 4.77, 24.937], [-0.636, 7.285, 19.25], [1.133, 7.738, 24.939], [-0.566, 6.259, 22.538], [1.133, 3.761, 21.669], [-1.408, 2.49, 16.553], [-0.003, -0.025, 16.555], [-4.249, 2.486, 16.555], [-2.842, -0.029, 16.552], [-7.087, 2.486, 16.554], [-5.669, -0.034, 16.541], [-9.926, 2.49, 16.552], [-8.494, -0.029, 16.551], [-12.758, 2.49, 16.542], [-11.331, -0.026, 16.556], [-15.58, 2.491, 16.542], [-14.169, -0.024, 16.557], [0.0, 3.337, 14.19], [-15.588, 0.834, 14.19], [-2.834, 3.337, 14.19], [-1.417, 0.834, 14.19], [-5.668, 3.337, 14.19], [-4.251, 0.834, 14.19], [-8.503, 3.337, 14.19], [-7.086, 0.834, 14.19], [-11.337, 3.337, 14.19], [-9.92, 0.834, 14.19], [-14.171, 3.337, 14.19], [-12.754, 0.834, 14.19], [-15.588, 4.172, 11.8], [-14.171, 1.669, 11.8], [-1.417, 4.172, 11.8], [0.0, 1.669, 11.8], [-4.251, 4.172, 11.8], [-2.834, 1.669, 11.8], [-7.086, 4.172, 11.8], [-5.668, 1.669, 11.8], [-9.92, 4.172, 11.8], [-8.503, 1.669, 11.8], [-12.754, 4.172, 11.8], [-11.337, 1.669, 11.8], [-14.171, 5.006, 9.404], [-12.754, 2.503, 9.404], [0.0, 5.006, 9.404], [-15.588, 2.503, 9.404], [-2.834, 5.006, 9.404], [-1.417, 2.503, 9.404], [-5.668, 5.006, 9.404], [-4.251, 2.503, 9.404], [-8.503, 5.006, 9.404], [-7.086, 2.503, 9.404], [-11.337, 5.006, 9.404], [-9.92, 2.503, 9.404], [-12.754, 0.834, 7.0], [-11.337, 3.337, 7.0], [-15.588, 0.834, 7.0], [-14.171, 3.337, 7.0], [-1.417, 0.834, 7.0], [0.0, 3.337, 7.0], [-4.251, 0.834, 7.0], [-2.834, 3.337, 7.0], [-7.086, 0.834, 7.0], [-5.668, 3.337, 7.0], [-9.92, 0.834, 7.0], [-8.503, 3.337, 7.0]]}, "structure_after_dft": {"cell_A": [[0.0, 5.006, 0.0], [-17.005, 0.0, 0.0], [0.0, 0.0, 31.94]], "symbols": ["Ti", "Ti", "S", "S", "S", "S", "S", "S", "Ti", "Ti", "S", "S", "S", "S", "S", "S", "Ti", "Ti", "S", "S", "S", "S", "S", "S", "Ti", "Ti", "S", "S", "S", "S", "S", "S", "Ti", "Ti", "S", "S", "S", "S", "S", "S", "Ag", "Ag", "Ag", "Ag", "Ag", "Ag", "Ag", "Ag", "Ag", "Ag", "Ag", "Ag", "Ag", "Ag", "Ag", "Ag", "Ag", "Ag", "Ag", "Ag", "Ag", "Ag", "Ag", "Ag", "Ag", "Ag", "Ag", "Ag", "Ag", "Ag", "Ag", "Ag", "Ag", "Ag", "Ag", "Ag", "Ag", "Ag", "Ag", "Ag", "Ag", "Ag", "Ag", "Ag", "Ag", "Ag", "Ag", "Ag", "Ag", "Ag", "Ag", "Ag", "Ag", "Ag", "Ag", "Ag", "Ag", "Ag", "Ag", "Ag"], "positions_A": [[-14.169, 3.75, 23.398], [-12.468, 6.283, 20.75], [-14.166, 5.246, 19.24], [-12.47, 4.77, 24.894], [-14.171, 7.297, 19.177], [-12.467, 7.738, 24.893], [-14.168, 6.258, 22.504], [-12.468, 3.757, 21.617], [-10.768, 3.751, 23.399], [-9.066, 6.241, 20.752], [-10.825, 5.234, 19.22], [-9.069, 4.771, 24.894], [-10.705, 7.282, 19.2], [-9.065, 7.74, 24.894], [-10.768, 6.255, 22.504], [-9.067, 3.749, 21.618], [-7.367, 3.754, 23.399], [-5.666, 6.215, 20.751], [-7.408, 5.213, 19.185], [-5.666, 4.772, 24.894], [-7.334, 7.262, 19.235], [-5.666, 7.741, 24.894], [-7.365, 6.251, 22.505], [-5.666, 3.743, 21.617], [-3.966, 3.754, 23.399], [-2.266, 6.242, 20.752], [-3.918, 5.213, 19.184], [-2.264, 4.771, 24.894], [-4.004, 7.261, 19.235], [-2.266, 7.74, 24.893], [-3.967, 6.251, 22.505], [-2.265, 3.749, 21.618], [-0.564, 3.751, 23.398], [1.138, 6.283, 20.75], [-0.501, 5.235, 19.22], [1.137, 4.77, 24.894], [-0.633, 7.282, 19.199], [1.136, 7.738, 24.893], [-0.563, 6.256, 22.504], [1.136, 3.758, 21.617], [-1.413, 2.488, 16.523], [-0.003, -0.032, 16.526], [-4.252, 2.49, 16.523], [-2.842, -0.028, 16.518], [-7.087, 2.491, 16.523], [-5.669, -0.027, 16.502], [-9.925, 2.488, 16.523], [-8.497, -0.028, 16.518], [-12.758, 2.483, 16.506], [-11.334, -0.032, 16.526], [-15.584, 2.483, 16.507], [-14.171, -0.034, 16.524], [0.0, 3.337, 14.178], [-15.588, 0.834, 14.178], [-2.834, 3.337, 14.178], [-1.417, 0.834, 14.178], [-5.668, 3.337, 14.178], [-4.251, 0.834, 14.178], [-8.503, 3.337, 14.178], [-7.086, 0.834, 14.178], [-11.337, 3.337, 14.178], [-9.92, 0.834, 14.178], [-14.171, 3.337, 14.178], [-12.754, 0.834, 14.178], [-15.588, 4.172, 11.826], [-14.171, 1.669, 11.826], [-1.417, 4.172, 11.826], [0.0, 1.669, 11.826], [-4.251, 4.172, 11.826], [-2.834, 1.669, 11.826], [-7.086, 4.172, 11.826], [-5.668, 1.669, 11.826], [-9.92, 4.172, 11.826], [-8.503, 1.669, 11.826], [-12.754, 4.172, 11.826], [-11.337, 1.669, 11.826], [-14.171, 5.006, 9.473], [-12.754, 2.503, 9.473], [0.0, 5.006, 9.473], [-15.588, 2.503, 9.473], [-2.834, 5.006, 9.473], [-1.417, 2.503, 9.473], [-5.668, 5.006, 9.473], [-4.251, 2.503, 9.473], [-8.503, 5.006, 9.473], [-7.086, 2.503, 9.473], [-11.337, 5.006, 9.473], [-9.92, 2.503, 9.473], [-12.754, 0.834, 7.109], [-11.337, 3.337, 7.109], [-15.588, 0.834, 7.109], [-14.171, 3.337, 7.109], [-1.417, 0.834, 7.109], [0.0, 3.337, 7.109], [-4.251, 0.834, 7.109], [-2.834, 3.337, 7.109], [-7.086, 0.834, 7.109], [-5.668, 3.337, 7.109], [-9.92, 0.834, 7.109], [-8.503, 3.337, 7.109]]}}], "notes_on_the_results": {"notes": ["in the slab's own method the sheet's conduction edge lies at −0.19 eV from the Fermi level, so with 0.1 eV of smearing electrons enter that band and hold the Fermi level there; the electron barrier uses HSE06's edge with its spin–orbit shift, which lies at +0.37 eV from that one"]}, "run_times": ["starting structure from the learned potential PET-MAD, 2 runs (88 to 100 atoms): 64 to 66 s each on 16 vCPUs (AMD EPYC).", "r²SCAN+rVV10 relaxation in our DFT code (88 atoms): 573 s on 16 vCPUs (Intel Xeon).", "r²SCAN+rVV10 single point in our DFT code, 2 runs (88 to 100 atoms): 154 to 175 s each on 60 vCPUs (AMD EPYC, Intel Xeon).", "r²SCAN+rVV10 single points on the whole and its two parts in our DFT code (88 atoms): 206 s on 16 vCPUs (AMD EPYC).", "r²SCAN+rVV10 relaxation in our DFT code (100 atoms): 203 s on 60 vCPUs (AMD EPYC).", "r²SCAN+rVV10 single points on the whole and its two parts in our DFT code (100 atoms): 259 s on 60 vCPUs (Intel Xeon)."]}